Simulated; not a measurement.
{"formula": "KNaPdCl6", "space_group": "P312", "property": "orbital make-up of the electronic states", "method": {"name": "r²SCAN+rVV10, with Löwdin's projections of the states", "program": "our DFT code", "known_error": "In our tests on 61 crystals, our DFT code and VASP agreed within 0.05 eV on a centre and 1 point on a share nine times in ten, but another choice of orbitals often changes a share by 10 to 60% of itself, and typically moves a centre by 0.1 eV, or by 0.3 for an early metal's d and 0.7 for a metal's p."}, "notes": ["Our DFT code projects the states on free atoms' orbitals, made orthogonal by Löwdin's method, and our own script averages over energy, so counts and shares are approximate.", "A shell's centre is the mean energy of the middle 80% of its filled states, over all its element's atoms, and its marks are the means around their 10% and 90% points. Its count includes its share of the bonds, so a formally empty shell has one too.", "Energies are from the valence-band top, and states are counted down to −12 eV, or −17 for K 3p and Cl 3p. A shell may have gaps between its marks, so its centre is a mean and needn't be a level. Weight in a distant band can pull a mark far out, and the centre too.", "The shares of the highest filled and the lowest empty state are means over any states that are degenerate with them. Those within 0.3 eV can differ, since a flatter band nearby can outweigh that state.", "The rest of the states lies in shells that aren't named, such as most elements' outer s, or in no orbital, as between the atoms. Most metals' empty p shells aren't projected on, so their neighbours' counts and shares take in part of that weight.", "The remaining notes are on the crystal's structure and ground state.", "In our tests on compounds of Rh, Ir, Pd, Pt or Au with oxygen or a halogen, the gap in r²SCAN+rVV10 was typically 30 to 50% narrower than HSE06's, which may itself be too wide."], "values": {"filled_shells": {"K 3p": {"electrons_per_atom": 6.0, "centre_eV": -11.31, "lower_mark_eV": -11.3, "upper_mark_eV": -11.3}, "Pd 4d": {"electrons_per_atom": 8.2, "centre_eV": -3.41, "lower_mark_eV": -4.5, "upper_mark_eV": -0.5}, "Cl 3p": {"electrons_per_atom": 5.4, "centre_eV": -1.29, "lower_mark_eV": -3.7, "upper_mark_eV": -0.2}}, "shares_within_0.3_eV_of_the_valence_band_top_percent": {"Cl 3p": 94, "Pd 4d": 5}, "shares_within_0.3_eV_of_the_conduction_band_bottom_percent": {"Cl 3p": 61, "Pd 4d": 34, "the rest": 5}, "shares_of_the_highest_filled_state_percent": {"Cl 3p": 92, "Pd 4d": 8}, "shares_of_the_lowest_empty_state_percent": {"Cl 3p": 59, "Pd 4d": 35, "the rest": 6}}, "structure": {"cell": {"a": 6.687, "c": 6.433}, "sites": [["K", "1a", 0, 0, 0], ["Na", "1d", "1/3", "2/3", 0.5], ["Pd", "1f", "2/3", "1/3", 0.5], ["Cl", "6l", 0.3887, 0.0457, 0.7111]], "relaxed_in": "r²SCAN+rVV10", "starting_structure": "a calculated one from the Alexandria database"}, "ground_state": {"method": "r²SCAN+rVV10", "program": "our DFT code", "energy_above_hull_meV_per_atom": 78, "magnetic_order": "none"}, "notes_on_the_results": {"notes": ["The highest energy at which K 3p holds most of the states is −11.25 eV, and the next band begins 6.70 eV above that."]}, "run_times": {"this_property": ["Our DFT code, r²SCAN+rVV10 single point with density of states (9 atoms, 100 k-points, 900-point k-mesh for the density of states): 29 s on 16 vCPUs (Intel Xeon)."]}}